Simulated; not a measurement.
{"formula": "ScSi", "space_group": "Cmcm", "property": "relaxed structure and ground state", "method": {"name": "revPBE+D3", "program": "dft", "in_general": "The crystal is relaxed with density functional theory in a plane-wave PAW code, using revPBE+D3, with spin. That is revPBE, a GGA functional, with the D3(BJ) correction for dispersion forces. DFT starts from a learned potential's guess (PET-MAD or PET-OMat) where that lies near the starting structure, and from the starting structure too where the guess goes far. A few collinear magnetic orders are tried wherever a moment survives, and the relaxation keeps the starting symmetry unless such an order lowers it. All this is at 0 K, for perfectly ordered crystals, without zero-point energy, spin–orbit coupling or a Hubbard U."}, "values": {"volume_Å3_per_atom": 17.15, "density_g_per_cm3": 3.54, "formation_energy_eV_per_atom": -0.975, "band_gap_eV": 0.0, "magnetic_order": "none"}, "structure": {"cell": {"a": 3.91, "b": 9.733, "c": 3.604}, "sites": [["Sc", "4c", 0, 0.14, 0.25], ["Si", "4c", 0, 0.4184, 0.25]], "relaxed_in": "revPBE+D3", "starting_structure": "a calculated one from the Materials Project", "before_relaxation": {"space_group": "Cmcm", "cell": {"a": 3.994, "b": 9.907, "c": 3.667}, "sites": [["Sc", "4c", 0, 0.1392, 0.25], ["Si", "4c", 0, 0.4194, 0.25]]}}, "notes_on_the_results": {"notes": ["Relaxed ScSi: space group Cmcm, 4 atoms in the primitive cell, 17.15 Å³ per atom, 3.54 g/cm³", "Neighbours: Sc has 7 Si (1 at 2.71, 4 at 2.72 and 2 at 2.91 Å) and 8 Sc (2 at 3.27, 4 at 3.41 and 2 at 3.60 Å). Si has 2 Si at 2.40 Å (97° apart) and 7 Sc (1 at 2.71, 4 at 2.72 and 2 at 2.91 Å).", "Formation energy: −0.975 eV per atom, from hcp Sc (space group P6_3/mmc) and Si (space group Fd-3m).", "Magnetism: no moments. No lower state came from starting with parallel spins.", "Band gap (revPBE+D3): none, so it is a metal. The density of states at the Fermi level, averaged over about 0.1 eV, is 0.51 per eV per atom."]}, "run_times": {"this_calculation": ["revPBE+D3 single point, 4 runs (4 atoms): from 4 s (480 k-points, light settings) to 5 s (480 k-points, spin-polarised, light settings) on 4 vCPUs (Intel Xeon), summing to 18 s.", "revPBE+D3 relaxation (4 atoms, 480 k-points, 6 steps): 8 s on 4 vCPUs (Intel Xeon).", "revPBE+D3 relaxation (4 atoms, 3,234 k-points, 6 steps): 16 s on 16 vCPUs (Intel Xeon).", "revPBE+D3 single point with band energies (4 atoms, 640 k-points, bands at 491 k-points): 6 s on 4 vCPUs (Intel Xeon).", "s-dftd3, D3 dispersion energies at several volumes (4 atoms): 1 s on 4 vCPUs (Intel Xeon).", "Together these used 6.5 vCPU-minutes."]}}